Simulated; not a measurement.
{"film": "amorphous In–Ga oxide (In:Ga = 1:1)", "defect": "one added H", "method": "Plane-wave PAW DFT in VASP 6.6.1, with the potentials In_d, Ga_d_GW, Zn, O and H, at 450 eV, in a periodic amorphous cell of about 72 metal atoms, made self-consistent at the one k-point (¼, ¼, ¼). Each run begins with a rough one in PBEsol, which in a charged cell gives a BRMIX warning, as it starts from neutral atoms. Every run is a single point at a structure that r²SCAN relaxed in our DFT code, in a cell that a learned potential had quenched. A defect's structure is a minimum from a search about one site. It needn't be the lowest there, nor its charge the stable one. The cell has one defect for about 100 O, and a uniform background cancels any charge. Its O are matched to the perfect film's by the least movement, which also names any vacant site, and a distance from the defect is from the nearest of that site and its H. The O K edge is the absorption of X-rays by one O's 1s electron, in the dipole approximation, as the mean of three polarisations. The cell is made self-consistent, without spin, with a whole 1s electron or half of one taken from that O and from the cell, in the meta-GGA r²SCAN or LAK. With that density held, the empty levels are found at four special k-points. A line's energy is its level, plus the cost in total energy of the whole hole in the same functional, plus one constant for each method, which puts crystalline ZnO's highest peak at 537.6 eV, the median of seven published spectra, which span 1.1 eV. Lines are Gaussians, 1 eV wide at half height, and there are no vibrations or excitations of a second electron. Everything is for 528 to 548 eV. The edge is where the cross-section first reaches 0.25 Mb, the mean energy is weighted by it, and a peak is a maximum that stands out by 3% of the highest. An initial-state shift is the depth of r²SCAN's 1s level with no hole, less the mean in the perfect cell. For that, the levels of the half of the atoms that lie furthest from the defect are aligned with the perfect cell's. The O is the hydroxyl's, or at a vacancy the one within 4 Å whose level the vacancy changes most, up or down. It's compared with the O at the same site of the perfect film. A film's spectrum would be the mean over all its O. The initial-state shifts aren't corrected for the charged defect's periodic images or background. In, Ga and Zn count as bonded to O within 2.65, 2.35 and 2.5 Å, and to H within 2.45, 2.2 and 2.25, and H to O within 1.3.", "film's_making": "The film is modelled by 8 cubic, periodic and stoichiometric cells of 180 atoms, with no surface and no hydrogen of their own. A learned potential cooled each from a melt, at 10 K/ps from 1,900 to 700 K, at no pressure. r²SCAN relaxed the cells to zero pressure, though a cube keeps a shear stress of about 1 GPa, and aged them: it put a vacancy (neutral, and +2) or a proton at each O, or a hydride beside each metal atom, relaxed, undid that and relaxed again, and kept any form that was over 0.04 eV lower with no O–O or metal–metal bond. A wider search can still find lower ones. A sputtered or ALD film isn't made so, and its structure may differ.", "known_errors": "At three sites in r²SCAN with a whole hole, a 3×3×3 mesh in place of the four k-points changed the cross-section by 1% on average, and moved the edge and peaks by at most 0.1 eV, though a faint peak can come or go. No larger cell was tried, and no second code has repeated a spectrum.", "lab_check": "Six measured peaks of crystalline β-Ga₂O₃, In₂O₃ and Mg(OH)₂ were compared with our nearest ones. On the scale that we had fixed beforehand, from the highest peaks of ZnO and MgO, r²SCAN's with a whole hole were 1.0 eV off on average, or 30% of the peaks' spacing, which misses our bar of 15%. That matched different peaks of MgO, so after seeing the spectra we set the scale here on ZnO alone. On it the miss is 0.5 eV (15%) with a whole hole in either functional, which is no fresh test. Half a hole does as well on the oxides, but gives no separate first peak in the hydroxide. The heights weren't checked, and we found no measured spectrum of a film like these or of a defect.", "series": "O K edges: added H atoms in amorphous In–Ga oxide (In:Ga = 1:1)", "cell": {"name": "cell 1, site 140", "atoms_with_no_defect": "In36 Ga36 O108", "side_Å": 13.14, "film's_density_g/cm³": 6.02}, "charge": "+1", "hydrogen_is": "a hydroxyl", "atoms_within_4_Å_of_the_defect_or_described_below,_by_their_numbers_in_this_cell,_xyz_in_Å": "H 180: 0.00 0.00 0.00; O 103: 0.04 0.21 0.98; O 151: 0.39 -0.47 -1.52; Ga 66: 1.50 -1.72 -0.51; Ga 71: -1.71 -0.01 1.60; Ga 37: 0.78 2.20 0.89; O 125: -2.62 0.39 0.03; O 95: 2.06 1.66 -0.42; Ga 47: -1.12 -0.33 -2.60; O 138: 1.41 -2.15 1.32; O 122: -1.00 2.67 0.80; O 173: -2.12 -1.78 1.15; In 19: 1.54 -0.47 2.71; In 16: 1.90 0.68 -2.52; O 162: 3.01 -0.84 -1.07; O 91: -2.00 -1.83 -1.97; O 130: 1.27 1.72 2.60; O 159: 0.04 1.89 -3.08; Ga 44: -3.31 -1.42 -0.41; O 140: -2.54 0.85 -2.62; O 136: 1.15 -3.31 -1.33; O 79: 3.43 -0.26 1.87; O 98: -0.22 -1.20 3.72; O 160: -2.12 0.76 3.25; Ga 52: -3.41 2.04 -0.06", "about_this_form": ["A wider search in r²SCAN has since found a lower form at this site and charge."], "O": "atom 103", "is": "a hydroxyl's O", "neighbours_(and_how_many_O_each_metal_has)": "Ga at 1.88 Å (4 O), Ga at 2.12 Å (5 O), In at 2.39 Å (6 O); H at 0.999 Å", "from_the_defect_Å": 1.0, "in_the_perfect_film": "Ga at 1.90 Å (5 O), Ga at 2.01 Å (5 O), Ga at 2.07 Å (5 O), In at 2.26 Å (6 O)", "moved_from_there_Å": 0.4, "initial-state_shift_in_r²SCAN_eV": 0.73, "of_which_the_change_from_the_perfect_film_eV": 1.0, "absorption_in_the_perfect_film": {"cross-section_in_Mb_at_every_0.5_eV_from_528_eV": {"r²SCAN, whole hole": "0.00 0.00 0.00 0.00 0.00 0.01 0.03 0.06 0.13 0.26 0.47 0.75 1.00 1.16 1.02 0.72 0.65 0.71 0.68 0.70 0.76 0.80 0.82 0.77 0.75 0.80 0.80 0.65 0.46 0.34 0.31 0.35 0.39 0.40 0.36 0.36 0.38 0.37 0.34 0.35 0.35", "r²SCAN, half a hole": "0.00 0.00 0.00 0.00 0.01 0.02 0.05 0.09 0.15 0.25 0.40 0.60 0.87 1.17 1.10 0.82 0.76 0.74 0.73 0.80 0.88 0.93 0.92 0.88 0.92 1.06 1.11 0.91 0.62 0.44 0.43 0.46 0.48 0.47 0.45 0.45 0.44 0.40 0.41 0.42 0.40", "LAK, whole hole": "0.00 0.00 0.00 0.00 0.00 0.01 0.03 0.07 0.14 0.26 0.48 0.75 1.00 1.13 0.96 0.67 0.64 0.71 0.66 0.67 0.72 0.75 0.77 0.72 0.70 0.76 0.78 0.65 0.47 0.35 0.31 0.35 0.38 0.38 0.35 0.35 0.37 0.35 0.33 0.35 0.34"}, "peaks_in_eV_(and_Mb)": {"r²SCAN, whole hole": "534.5 (1.16), 536.5 (0.72), 538.9 (0.83), 540.7 (0.82), 544.3 (0.40)", "r²SCAN, half a hole": "534.6 (1.20), 538.7 (0.93), 540.8 (1.12), 544.0 (0.48)", "LAK, whole hole": "534.5 (1.13), 536.5 (0.71), 538.9 (0.77), 540.8 (0.78), 544.2 (0.39)"}, "edge_eV": {"r²SCAN, whole hole": 532.47, "r²SCAN, half a hole": 532.52, "LAK, whole hole": 532.46}, "mean_energy_eV": {"r²SCAN, whole hole": 538.9, "r²SCAN, half a hole": 539.25, "LAK, whole hole": 538.88}}, "absorption_with_the_defect": {"cross-section_in_Mb_at_every_0.5_eV_from_528_eV": {"r²SCAN, whole hole": "0.00 0.00 0.00 0.00 0.00 0.00 0.00 0.00 0.00 0.02 0.06 0.15 0.31 0.51 0.71 0.79 0.71 0.65 0.73 1.08 1.35 1.17 1.04 1.08 1.21 1.15 0.89 0.77 0.76 0.74 0.66 0.54 0.41 0.37 0.37 0.31 0.26 0.25 0.27 0.29 0.31", "r²SCAN, half a hole": "0.00 0.00 0.00 0.00 0.00 0.00 0.00 0.00 0.02 0.04 0.08 0.15 0.26 0.40 0.57 0.66 0.64 0.57 0.57 0.76 0.92 0.96 0.95 0.90 1.09 1.34 1.35 1.29 1.28 1.25 1.08 0.81 0.65 0.59 0.50 0.39 0.35 0.35 0.35 0.35 0.36", "LAK, whole hole": "0.00 0.00 0.00 0.00 0.00 0.00 0.00 0.00 0.00 0.02 0.06 0.14 0.28 0.46 0.67 0.80 0.74 0.68 0.76 1.06 1.30 1.15 1.00 1.04 1.16 1.10 0.84 0.71 0.72 0.74 0.68 0.57 0.45 0.39 0.37 0.31 0.25 0.24 0.26 0.28 0.30"}, "peaks_in_eV_(and_Mb)": {"r²SCAN, whole hole": "535.4 (0.79), 538.0 (1.35), 540.1 (1.23)", "r²SCAN, half a hole": "535.6 (0.66), 538.7 (0.97), 540.7 (1.38)", "LAK, whole hole": "535.5 (0.80), 538.0 (1.30), 540.1 (1.17)"}, "edge_eV": {"r²SCAN, whole hole": 533.83, "r²SCAN, half a hole": 533.97, "LAK, whole hole": 533.91}, "mean_energy_eV": {"r²SCAN, whole hole": 539.79, "r²SCAN, half a hole": 540.56, "LAK, whole hole": 539.81}}, "change_from_the_perfect_film_eV": {"edge": {"r²SCAN, whole hole": 1.36, "r²SCAN, half a hole": 1.46, "LAK, whole hole": 1.45}, "mean energy": {"r²SCAN, whole hole": 0.89, "r²SCAN, half a hole": 1.31, "LAK, whole hole": 0.93}}, "run_times": ["r²SCAN ground state, with core levels and field gradients, in VASP, 2 runs (180 to 181 atoms): 577 to 832 s each on 16 vCPUs (AMD EPYC, Intel Xeon).", "r²SCAN single point with a core hole, and its absorption at that density, in VASP, 2 runs (180 to 181 atoms): 1,897 to 3,138 s each on 16 vCPUs (AMD EPYC).", "r²SCAN single point with half a core hole, and its absorption at that density, in VASP, 2 runs (180 to 181 atoms): 1,546 to 2,098 s each on 16 vCPUs (Intel Xeon).", "LAK single point with a core hole, and its absorption at that density, in VASP, 2 runs (180 to 181 atoms): 1,739 to 3,596 s each on 16 vCPUs (AMD EPYC, Intel Xeon).", "LAK ground state, with core levels and field gradients, in VASP, 2 runs (180 to 181 atoms): 916 to 1,675 s each on 16 vCPUs (AMD EPYC)."]}